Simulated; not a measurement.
{"formula": "NiFe2Ti3(PO4)6", "space_group": "P1", "property": "effective masses", "method": {"name": "r²SCAN+U without spin–orbit coupling or phonons, as the bare bands' conductivity masses, averaged over each edge's carriers at 300 K", "program": "The DFT code and BoltzTraP2 26.3.1"}, "notes": ["A carrier's mass is the harmonic mean over directions.", "The distance to the next band is the least at one k-point, among the states within 0.1 eV of the edge.", "A density-of-states mass is that of one band with both spins which would hold as many carriers.", "The moments are held in their order, which a real crystal may have lost at 300 K. Another order, even of nearly the same energy, can halve or double a heavy mass.", "Values are capped at 50 mₑ. A heavier mass is only rough, and the interpolation's noise can make it far too light.", "These masses can depend strongly on the U, and with the same U two codes differed by a quarter in one of our tests. Real carriers in such a crystal may hop as small polarons, which are left out.", "The remaining notes are on the crystal's structure and ground state.", "In our tests on oxides, the gap in r²SCAN with a U missed measured ones by 0.5 eV on average, and was about as often too wide as too narrow.", "r²SCAN+U can choose the wrong magnetic order, or give one to a crystal that really has none.", "With a U, an order of the d orbitals can distort a crystal far more than it really does."], "caution": "Some of these results are doubtful; see the notes after them.", "structure": {"cell": {"a": 8.447, "b": 8.457, "c": 8.495, "alpha": 60.8, "beta": 60.77, "gamma": 60.93}, "sites": [["Ni", "1a", 0, 0, 0], ["Fe", "1a", 0.1383, 0.1367, 0.1398], ["Fe", "1a", 0.6386, 0.6394, 0.6402], ["Ti", "1a", 0.2832, 0.2815, 0.2845], ["Ti", "1a", 0.4967, 0.4949, 0.4957], ["Ti", "1a", 0.7851, 0.7857, 0.7881], ["P", "1a", 0.0958, 0.6821, 0.3935], ["P", "1a", 0.1859, 0.5987, 0.8945], ["P", "1a", 0.3919, 0.0956, 0.6844], ["P", "1a", 0.6005, 0.8929, 0.187], ["P", "1a", 0.6828, 0.3922, 0.0957], ["P", "1a", 0.8932, 0.1852, 0.6004], ["O", "1a", 0.0222, 0.6445, 0.8279], ["O", "1a", 0.0564, 0.1927, 0.404], ["O", "1a", 0.0957, 0.8743, 0.2372], ["O", "1a", 0.1409, 0.5203, 0.3274], ["O", "1a", 0.1573, 0.7519, 0.9532], ["O", "1a", 0.1937, 0.4, 0.055], ["O", "1a", 0.2327, 0.0947, 0.8738], ["O", "1a", 0.2505, 0.6215, 0.4761], ["O", "1a", 0.3301, 0.1408, 0.5197], ["O", "1a", 0.3839, 0.5693, 0.7323], ["O", "1a", 0.402, 0.053, 0.1969], ["O", "1a", 0.4731, 0.251, 0.6266], ["O", "1a", 0.5207, 0.3271, 0.1381], ["O", "1a", 0.5525, 0.899, 0.7], ["O", "1a", 0.5693, 0.7292, 0.3819], ["O", "1a", 0.6212, 0.471, 0.2533], ["O", "1a", 0.6471, 0.8289, 0.0219], ["O", "1a", 0.6945, 0.5562, 0.9018], ["O", "1a", 0.7328, 0.3827, 0.5662], ["O", "1a", 0.7543, 0.9496, 0.1615], ["O", "1a", 0.8281, 0.021, 0.6444], ["O", "1a", 0.8754, 0.2372, 0.0911], ["O", "1a", 0.898, 0.6953, 0.5537], ["O", "1a", 0.9485, 0.1573, 0.7552]], "relaxed_in": "r²SCAN+U (U = 2.4 eV on Ni, 2.5 eV on Fe and 1.4 eV on Ti)", "starting_structure": "a calculated one from the Materials Project"}, "values": {"electron_mass_mₑ": 25, "electron_masses_by_direction_mₑ": {"at 10° from [111]": 14, "at 11° from [1−10]": 36, "at 16° from the normal to the ab plane": 50}, "electron_density_of_states_mass_mₑ": 9.2, "effective_density_of_conduction_states_at_300_K_per_cm3": 7e+20, "conduction_bottom_at": "Γ", "distance_to_the_next_conduction_band_of_its_spin_eV": 0.09, "distance_to_the_conduction_bottom_of_the_other_spin_eV": 0.02, "hole_mass_mₑ": "over 50", "hole_masses_by_direction_mₑ": {"at 17° from [1−1−1]": "over 50", "at 20° from [11−1]": "over 50", "at 17° from [1−11]": "over 50"}, "hole_density_of_states_mass_mₑ": 17, "effective_density_of_valence_states_at_300_K_per_cm3": 1.7e+21, "valence_top_at": "Γ", "distance_to_the_next_valence_band_of_its_spin_eV": 0.45, "distance_to_the_valence_top_of_the_other_spin_eV": 0.89}, "ground_state": {"method": "r²SCAN+U", "program": "dft", "energy_above_hull_meV_per_atom": 18, "magnetic_order": "ferrimagnetic", "kind_of_order_is_decided_in_this_method": false}, "notes_on_the_results": {"notes": ["Holes, whose edge lies at Γ: 810 mₑ at 17° from [1−1−1], 1500 at 20° from [11−1] and 1800 at 17° from [1−11], with a harmonic mean of 1200. Their density-of-states mass, that of one band with both spins which would hold as many carriers as all their valleys do, is 16.9 mₑ. At the edge's own wavevector, the next band of its spin lies 0.46 eV lower. Among the states within 0.1 eV of the edge, that vertical distance falls to about 0.45 eV. The other spin's edge lies about 0.89 eV lower.", "The remaining notes are on the crystal's structure and ground state.", "The crystal's structure is within 0.1 Å of space group R3.", "The crystal's relaxation began in space group R3 with 36 atoms in the primitive cell, and didn't keep that symmetry.", "The magnetic order is undecided, since the lowest states are too close to rank with confidence."], "on_the_method": {"known_error": "We have no test on magnets or on bands as narrow as its electrons' and holes', whose masses depend strongly on the functional and the U, and whose real carriers often hop as small polarons."}}, "run_times": {"this_property": ["r²SCAN+U single point with band energies, 6 runs (36 atoms, 144 k-points, spin-polarised): from 2.6 min (bands at 63 k-points) to 5.5 min (bands at 160 k-points) on 16 vCPUs (AMD EPYC), summing to 26 min.", "BoltzTraP2, band interpolation and Boltzmann transport (36 atoms, 16 bands, 153 irreducible k-points): 7 s on 4 vCPUs (AMD EPYC).", "Together these used 7.1 vCPU-hours."]}}